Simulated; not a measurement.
{"material": "amorphous In₇₆Ga₁₁Si₇Zn₆ oxide", "family": "amorphous oxide semiconductors", "design": {"base": "In", "second": "Ga", "second_percent": 11, "third": "Zn", "third_percent": 6, "fourth": "Si", "fourth_percent": 7}, "nominal_atomic_percent": {"Ga": 4.39, "In": 30.34, "O": 60.08, "Si": 2.79, "Zn": 2.4}, "method": "One cell of this glass, which learned potentials quenched from the melt and DFT then relaxed. One cell's values scatter about the glass's. Springs kept the hot anions from pairing. So fast a quench leaves more disorder than a real glass has, and the composition may really crystallise or unmix. VASP then calculated the cells in r²SCAN+rVV10 at one k-point, without spin. A cell counts as relaxed if no force is over 0.15 eV/Å. A learned potential proposes how the ions follow a strain or a field, and directions in which it slides are pinned. That can leave one cell's modulus a fifth too high. The moduli are Voigt's averages, an upper bound. Neighbours are counted within 1.32 times the cation's usual distance to its three nearest anions, and their means are over the cations. The mean bond length averages each kind of bond's median. The formation energy is from the elements' crystals and molecules, whose runs had their own cutoff and k-meshes, with no correction. The electrons' responses are plain r²SCAN's. ε∞ is from our DFT code, by perturbation theory on a 3×3×3 mesh, with the cells as VASP had relaxed them. The ions' part of κ is VASP's, with Born charges from a finite field at one k-point. The spectrum is VASP's, of independent electrons on a 3×3×3 mesh, with the empty bands raised by HSE06's shift. Tauc's line is fitted where α is 30,000 to 200,000 per cm, and no gap is given where it ends well below the cells' lowest transitions. The index is at 633 nm, from our DFT code's ε∞, with that spectrum's dispersion.", "check_against_measurements": {"summary": "Against measurements on dense films and bulk glasses of oxides and oxynitrides, this method's mean error, and its root-mean-square error in a change, were: density 1% low and 5% (45 cases); Young's modulus 18% low and 21% (29 cases); index 1% high and 3% (34 cases); dielectric constant κ 3% low and 37% (76 cases); Tauc gap 13% low and 23% (31 cases, and 1 with no value). Over amorphous materials of all sorts, they were 1% high and 2% for 50 bond lengths, and 1% high and 13% for 53 coordination numbers. No formation energy or thermal conductivity was compared. Those cases had ε∞ from VASP's finite field at one k-point, so the index and κ with our DFT code's ε∞ haven't been compared with measurements.", "properties": {"density": {"bar": "met", "least_change_taken_as_resolved": "12%"}, "Young's modulus": {"bar": "missed, with an error in a change of 21% (23% among films), against a bar of 11% and 64% for predicting no change", "least_change_taken_as_resolved": "26%"}, "refractive index": {"bar": "missed, with an error in a change of 4.1% among films, against a bar of 3.5% and 19% for predicting no change", "least_change_taken_as_resolved": "7%"}, "dielectric constant κ": {"bar": "missed, with an error in a change of 37% (45% among films), against a bar of 15% and 90% for predicting no change", "least_change_taken_as_resolved": "57%"}, "mean bond length": {"bar": "missed, with an error in a change of 2.7% among films, against a bar of 2% and 22% for predicting no change", "least_change_taken_as_resolved": "4%"}, "mean coordination number": {"bar": "missed, with an error in a change of 13% (15% among films), against a bar of 10% and 69% for predicting no change", "least_change_taken_as_resolved": "17%"}}}, "atoms_in_the_cell": {"Ga": 4, "In": 30, "O": 60, "Si": 3, "Zn": 3}, "density_g_per_cm3": 6.145, "youngs_modulus_gpa": 101.936, "mean_coordination": 5.075, "mean_bond_length_angstrom": 2.085, "formation_energy_ev_per_atom": -1.878, "static_dielectric_constant": 14.196, "refractive_index": 2.081, "bulk_modulus_gpa": 104.122, "shear_modulus_gpa": 38.126, "electronic_dielectric_constant": 4.1, "hse06_gap_between_levels_at_gamma_ev": 2.392, "failures": [], "structure_from_the_learned_potential": {"cubic_cell_side_angstrom": 11.043, "positions_angstrom": {"Ga": [[6.138, 10.256, 8.625], [1.282, 10.602, 2.041], [10.858, 2.492, 3.615], [2.662, 1.411, 7.294]], "In": [[1.638, 4.536, 8.432], [8.153, 8.294, 3.974], [5.761, 2.673, 8.461], [4.085, 4.466, 0.603], [10.975, 10.822, 5.295], [5.019, 9.932, 2.677], [7.6, 4.317, 10.657], [0.67, 4.658, 0.458], [6.871, 5.678, 6.302], [1.118, 7.898, 7.448], [4.922, 6.511, 3.778], [8.095, 0.687, 3.531], [3.205, 9.993, 10.244], [9.809, 5.222, 8.644], [5.806, 1.525, 0.578], [4.31, 7.641, 7.585], [5.517, 0.716, 5.743], [6.9, 7.304, 1.277], [5.806, 3.312, 3.734], [8.578, 9.58, 6.917], [2.644, 1.502, 3.996], [2.099, 1.793, 10.674], [11.022, 10.592, 8.987], [0.364, 7.481, 3.096], [9.327, 2.642, 6.944], [9.483, 9.971, 0.772], [2.825, 9.417, 4.749], [9.707, 2.257, 0.787], [0.506, 7.742, 10.822], [3.815, 4.705, 6.273]], "O": [[0.555, 5.893, 9.719], [3.295, 7.843, 3.064], [10.757, 9.53, 7.054], [4.504, 1.199, 7.563], [2.03, 0.465, 5.786], [10.815, 6.333, 1.378], [6.153, 6.763, 8.059], [2.565, 3.245, 7.066], [7.869, 2.982, 8.591], [1.717, 0.851, 8.778], [4.882, 6.603, 5.827], [8.226, 6.253, 9.504], [1.221, 5.906, 4.115], [4.799, 10.072, 4.746], [2.803, 8.642, 6.604], [4.699, 6.363, 1.487], [6.173, 8.098, 3.149], [4.355, 2.188, 4.768], [1.486, 3.294, 3.958], [5.544, 3.825, 10.224], [9.7, 3.464, 2.66], [2.339, 4.777, 1.885], [10.046, 8.959, 10.099], [0.813, 9.104, 4.4], [5.657, 3.985, 6.838], [7.584, 5.406, 1.406], [7.654, 2.403, 0.487], [0.284, 9.083, 1.698], [1.525, 10.875, 0.25], [6.729, 10.587, 6.916], [2.971, 10.735, 2.884], [2.395, 7.212, 0.47], [0.708, 0.818, 3.334], [8.758, 4.752, 6.586], [6.219, 7.673, 10.497], [9.817, 0.602, 10.448], [1.582, 8.92, 9.269], [2.513, 3.871, 10.293], [10.072, 1.758, 5.14], [10.895, 6.374, 7.152], [8.388, 8.646, 1.886], [2.871, 6.049, 7.678], [7.039, 1.903, 4.755], [3.631, 4.781, 4.145], [8.872, 10.147, 4.756], [10.874, 3.517, 8.079], [0.732, 2.596, 0.959], [4.229, 9.025, 0.922], [4.582, 9.342, 8.82], [7.586, 8.923, 8.728], [8.109, 7.615, 5.973], [6.482, 0.703, 9.622], [9.369, 0.58, 7.714], [4.908, 3.012, 1.883], [9.722, 4.114, 10.685], [9.539, 6.694, 3.813], [6.406, 0.289, 2.222], [6.527, 5.177, 4.181], [9.477, 0.556, 2.093], [3.983, 0.885, 10.833]], "Si": [[2.119, 4.751, 3.488], [7.111, 7.411, 9.202], [3.57, 7.606, 1.433]], "Zn": [[9.266, 5.348, 2.331], [9.748, 6.217, 5.664], [8.351, 1.215, 9.347]]}}, "structure_relaxed_by_dft": {"cubic_cell_side_angstrom": 11.028, "positions_angstrom": {"Ga": [[6.122, 10.25, 8.611], [1.278, 10.582, 2.042], [10.849, 2.488, 3.604], [2.666, 1.399, 7.283]], "In": [[1.635, 4.524, 8.421], [8.137, 8.278, 3.966], [5.751, 2.679, 8.451], [4.073, 4.459, 0.611], [10.962, 10.808, 5.285], [5.019, 9.926, 2.672], [7.587, 4.309, 10.643], [0.669, 4.65, 0.459], [6.868, 5.675, 6.285], [1.113, 7.884, 7.442], [4.913, 6.502, 3.77], [8.096, 0.697, 3.535], [3.198, 9.971, 10.231], [9.789, 5.209, 8.626], [5.791, 1.529, 0.582], [4.305, 7.62, 7.571], [5.519, 0.728, 5.734], [6.881, 7.303, 1.274], [5.81, 3.308, 3.724], [8.568, 9.562, 6.901], [2.659, 1.508, 3.975], [2.084, 1.788, 10.664], [11.005, 10.578, 8.973], [0.372, 7.47, 3.095], [9.304, 2.635, 6.925], [9.477, 9.959, 0.77], [2.827, 9.412, 4.743], [9.688, 2.254, 0.794], [0.502, 7.729, 10.803], [3.818, 4.69, 6.257]], "O": [[0.552, 5.881, 9.7], [3.261, 7.822, 3.048], [10.744, 9.513, 7.036], [4.514, 1.19, 7.57], [2.043, 0.457, 5.767], [10.81, 6.321, 1.381], [6.143, 6.735, 8.054], [2.574, 3.237, 7.064], [7.856, 2.986, 8.598], [1.708, 0.849, 8.765], [4.878, 6.596, 5.815], [8.214, 6.242, 9.498], [1.215, 5.9, 4.136], [4.808, 10.064, 4.745], [2.798, 8.608, 6.58], [4.694, 6.349, 1.488], [6.153, 8.094, 3.147], [4.358, 2.199, 4.773], [1.489, 3.293, 3.968], [5.525, 3.828, 10.213], [9.676, 3.467, 2.663], [2.327, 4.783, 1.889], [10.021, 8.945, 10.076], [0.813, 9.103, 4.376], [5.661, 3.974, 6.819], [7.563, 5.405, 1.396], [7.629, 2.427, 0.556], [0.287, 9.055, 1.681], [1.511, 10.857, 0.241], [6.737, 10.601, 6.909], [2.981, 10.722, 2.874], [2.405, 7.189, 0.43], [0.716, 0.82, 3.332], [8.745, 4.731, 6.567], [6.195, 7.669, 10.481], [9.811, 0.613, 10.434], [1.577, 8.909, 9.254], [2.509, 3.858, 10.283], [10.053, 1.748, 5.131], [10.865, 6.373, 7.139], [8.364, 8.649, 1.881], [2.872, 6.031, 7.676], [7.05, 1.919, 4.764], [3.634, 4.778, 4.134], [8.861, 10.127, 4.747], [10.862, 3.505, 8.049], [0.734, 2.59, 0.986], [4.225, 9.015, 0.92], [4.564, 9.328, 8.795], [7.572, 8.909, 8.709], [8.083, 7.597, 5.964], [6.485, 0.7, 9.637], [9.359, 0.583, 7.694], [4.868, 2.993, 1.893], [9.709, 4.1, 10.664], [9.53, 6.69, 3.8], [6.404, 0.308, 2.237], [6.531, 5.174, 4.167], [9.477, 0.551, 2.096], [3.973, 0.881, 10.82]], "Si": [[2.114, 4.748, 3.495], [7.097, 7.399, 9.192], [3.563, 7.591, 1.421]], "Zn": [[9.244, 5.344, 2.324], [9.74, 6.193, 5.639], [8.348, 1.208, 9.33]]}}, "run_times": ["r²SCAN response to a field in our DFT code, 4 runs (98 to 100 atoms): 27 to 32 s each on one H100."]}